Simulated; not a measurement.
{"formula": "K3LiOs2O9", "space_group": "P6_3/mmc", "property": "relaxed structure and formation energy", "method": {"name": "r²SCAN", "program": "dft", "known_error": "On oxides and halides in our tests, it missed measured formation enthalpies by 0.07 eV per atom and volumes by 1% on average. Its competing phases and elements may have used any of our builds. Put on one zero, their energies agreed within 0.13 meV per atom in nine of ten, but about one magnetic run in fifty ended in another state."}, "notes": ["A learned potential took the relaxation's first steps, and DFT finished it. No distortion of lower symmetry was looked for, except any that an order of spins or orbitals brings, so the crystal may be unstable against one.", "The values with spin–orbit coupling rest on a further run, with no atom moved and the spins started along c. All the others leave it out.", "The hull is built from a list of measured and predicted phases of these elements, in the same method. Most of those were relaxed by a learned potential and then loosely by DFT, which in a few left the potential's cell as it was.", "In our tests the cohesive energies of 22 transition metals missed by 0.4 eV per atom on average, and a compound carries its elements' errors in proportion.", "The states at the Fermi level are averaged over about 0.1 eV.", "A label such as K1 counts that element's sites, in the structure's order.", "The formation energy is relative to bcc K, bcc Li, hcp Os and O₂ molecules.", "Our list of phases has no other structure of this formula, so none was compared.", "Without a U, r²SCAN can turn an insulating oxide or halide with moments into a metal.", "The magnetic orders were compared without spin–orbit coupling, which is strong on Os, and can change which is lowest.", "r²SCAN can give a metal moments that are too large, or that the real one lacks, and can choose the wrong order."], "caution": "Some of these results are doubtful; see the notes after them.", "values": {"formation_energy_eV_per_atom": -1.561, "energy_above_hull_meV_per_atom": 0, "cohesive_energy_eV_per_atom": 4.62, "band_gap_eV": 0.0, "states_at_fermi_level_per_eV_per_atom": 0.29, "unenhanced_sommerfeld_coefficient_mJ_per_K2_per_mol_of_atoms": 0.68, "density_g_per_cm3": 5.31, "volume_Å3_per_atom": 13.51, "magnetic_order": "ferromagnetic", "kind_of_order_is_decided_in_this_method": true, "net_moment_μB_per_formula_unit": 2.0, "formation_energy_with_spin_orbit_eV_per_atom": -1.562, "band_gap_with_spin_orbit_eV": 0.0, "states_at_fermi_level_with_spin_orbit_per_eV_per_atom": 0.31, "dimensions_of_bonding": 3, "is_polar": false, "nearest_neighbours_Å": {"Os–O": 1.78, "Li–O": 2.14, "K–O": 2.81}, "neighbours": {"K1": "12 O (6 at 2.90 and 6 at 2.93 Å) [KO₁₂ anticuboctahedron]", "K2": "12 O (3 at 2.81, 6 at 2.93 and 3 at 3.04 Å) [KO₁₂ cuboctahedron]", "Li": "6 O at 2.14 Å [LiO₆ octahedron, angles 87 to 93°]", "Os": "6 O (3 at 1.78 and 3 at 2.01 Å) [OsO₆ octahedron, uneven bonds, angles 74 to 100°]", "O1": "2 Os at 2.01 Å (92° apart) and 4 K (2 at 2.81 and 2 at 2.93 Å)", "O2": "1 Os at 1.78 Å, 1 Li at 2.14 Å and 4 K (1 at 2.90, 2 at 2.93 and 1 at 3.04 Å)"}, "shortest_distances_of_other_pairs_Å": {"Os–Os": 2.88, "K–Os": 3.41, "K–Li": 3.44, "Li–Os": 3.92, "K–K": 3.92}, "lowest_mixture_of_other_formulas": [{"formula": "K2OsO5", "space_group": "P6_3/m", "share_of_atoms": 0.32, "formation_energy_eV_per_atom": -1.501, "structure_is_from": "the Materials Project"}, {"formula": "K2OsO4", "space_group": "Amm2", "share_of_atoms": 0.28, "formation_energy_eV_per_atom": -1.574, "structure_is_from": "our own calculations"}, {"formula": "KOsO4", "space_group": "I4_1/a", "share_of_atoms": 0.24, "formation_energy_eV_per_atom": -1.404, "structure_is_by_analogy": true}, {"formula": "Li5OsO6", "space_group": "C2/m", "share_of_atoms": 0.16, "formation_energy_eV_per_atom": -1.854, "structure_is_from": "the Materials Project"}], "energy_above_that_mixture_meV_per_atom": -6}, "structure": {"cell": {"a": 5.83, "c": 13.772}, "sites": [["K", "2b", 0, 0, 0.25], ["K", "4f", "1/3", "2/3", 0.1037], ["Li", "2a", 0, 0, 0], ["Os", "4f", "1/3", "2/3", 0.6455], ["O", "6h", 0.528, 0.056, 0.25], ["O", "12k", 0.1773, 0.3546, 0.5846]], "relaxed_in": "r²SCAN", "before_relaxation": {"source": "a guess, made by putting other elements into another crystal's structure, and relaxing or resizing it with learned potentials", "space_group": "P6_3/mmc", "cell": {"a": 5.829, "c": 13.758}, "sites": [["K", "2b", 0, 0, 0.25], ["K", "4f", "1/3", "2/3", 0.1038], ["Li", "2a", 0, 0, 0], ["Os", "4f", "1/3", "2/3", 0.6458], ["O", "6h", 0.5282, 0.0564, 0.25], ["O", "12k", 0.1772, 0.3544, 0.5845]]}}, "notes_on_the_results": {"notes": ["Through its 6 O, Li shares corners with 6 Os. Through its 6 O, Os shares a face with 1 Os, and corners with 3 Li. That count leaves out K.", "The relaxed crystal is itself among the listed phases, one built by analogy with a form of K₃NaOs₂O₉.", "The Os ions lie on a symmetry axis and, by a rough count from the net moment, may have their d level partly filled. Uniform strains that split it led to no clearly lower state, but no run started from a Jahn–Teller distortion that alternates from ion to ion. So r²SCAN could have missed a gap that needs such a distortion, or an order of the orbitals or charges.", "Its Fermi level lies about 0.5 eV above a gap of about 1.0 eV, with 4 electrons between them for every 30 atoms."]}, "run_times": {"relaxation_and_ground_state": ["The learned potential PET-MAD, first guess at the structure, which DFT may not use (30 atoms): 16 s on 4 vCPUs (AMD EPYC).", "r²SCAN single point, 2 runs (30 atoms): 14 s (108 k-points, light settings) and 26 s (32 k-points, spin-polarised) on 4 vCPUs (Intel Xeon).", "r²SCAN single point, 14 runs (spin-polarised): from 10 s (30 atoms, 108 k-points, light settings) to 85 s (60 atoms, 54 k-points, light settings) on 16 vCPUs, summing to 6.4 min.", "r²SCAN relaxation, 5 runs (spin-polarised): from 18 s (30 atoms, 147 k-points, 5 steps) to 1.8 min (60 atoms, 48 k-points, 12 steps) on 16 vCPUs, summing to 4.2 min.", "r²SCAN single point, 3 runs (30 atoms, spin-polarised, light settings): from 78 s to 2.1 min (both of those: 75 k-points) on 16 vCPUs, summing to 5.2 min.", "r²SCAN single point with band energies, 2 runs (30 atoms, 400 k-points, spin-polarised): 14 s (bands at 3 k-points) and 34 s (bands at 72 k-points) on 16 vCPUs (AMD EPYC).", "r²SCAN single point with density of states (30 atoms, 75 k-points, 600-point k-mesh for the density of states, spin-polarised): 23 s on 16 vCPUs (Intel Xeon).", "r²SCAN+SOC single point with density of states (30 atoms, 75 k-points, 600-point k-mesh for the density of states): 44 s on 16 vCPUs (AMD EPYC).", "Together these used 4.8 vCPU-hours."]}}